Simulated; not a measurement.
{"formula": "BaSrMgAsP", "space_group": "Cmc2_1", "property": "surface energy and band edges", "of": {"face": "(0 0 1)", "terminations": ["Mg, with As at 0.64 Å beneath it as cut", "Sr, with BaP at 1.49 Å beneath it as cut"]}, "method": {"name": "r²SCAN+rVV10 on a slab", "program": "dft"}, "notes": ["The cut breaks 5.1 Sr–P (3.16 Å), 2.6 Ba–As (3.26 Å) and 2.6 Mg–P (2.71 Å) bonds per nm², for the two new faces together.", "The slab's two sides differ, so its energy and stress are their means, and any pair of numbers is in the order of the terminations.", "The slab is bare and stoichiometric. A learned potential (PET-OMat) chose its cut.", "The remaining notes are on the crystal's structure and ground state.", "The gap in r²SCAN+rVV10 is typically 20 to 30% too narrow, by our tests."], "caution": "Some of these results are doubtful; see the notes after them.", "structure": {"cell": {"a": 4.484, "b": 17.455, "c": 7.426}, "sites": [["Ba", "4a", 0, 0.1996, 0], ["Sr", "4a", 0, 0.0311, 0.3045], ["Mg", "4a", 0, 0.409, 0.155], ["As", "4a", 0, 0.1649, 0.5683], ["P", "4a", 0, 0.4462, 0.5091]], "relaxed_in": "r²SCAN+rVV10", "starting_structure": "a calculated one from the Open Quantum Materials Database", "slab": {"atoms": 30, "thickness_A": 22.3, "surface_cell": {"a": 4.48, "b": 9.01, "gamma": 104.4}}}, "values": {"mean_surface_energy_J_per_m2": null, "ionisation_energy_eV": null, "electron_affinity_eV": null}, "ground_state": {"method": "r²SCAN+rVV10", "program": "dft", "energy_above_hull_meV_per_atom": 3, "magnetic_order": "none"}, "notes_on_the_results": {"notes": ["As cut, the slab has an electric field inside, from a polar cut or from charge that passes between its sides, and it wasn't relaxed. Another termination of this face needn't have one. Such a field tilts a slab's levels, and makes its energy depend on its thickness. So its figures are unreliable, and none is given as a value."], "on_the_method": {"known_error": "None applies, since it gives no value."}}, "run_times": {"this_property": ["The learned potential PET-OMat, first guess at the structure, which DFT may not use (10 atoms): 9 s on 4 vCPUs (AMD EPYC).", "The learned potential PET-OMat, screening and relaxations of candidate slabs, 4 runs (at most 128 atoms): from 28 s (1 face) to 2.9 min (13 faces) on 16 vCPUs (Intel Xeon), summing to 4.9 min.", "r²SCAN+rVV10 single point, 14 runs: from 10 s (20 atoms, 36 k-points) to 4.2 min (60 atoms, 42 k-points, cell with vacuum) on 16 vCPUs, summing to 16 min.", "r²SCAN+rVV10 single point, 6 runs: from 10 s (10 atoms, 60 k-points) to 28 s (10 atoms, 120 k-points) on 4 vCPUs, summing to 1.8 min.", "r²SCAN+rVV10 relaxation in a fixed cell, 4 runs (cell with vacuum): from 11 s (20 atoms, 12 k-points, 4 steps) to 69 s (80 atoms, 6 k-points, 5 steps) on 16 vCPUs (AMD EPYC), summing to 2.5 min.", "r²SCAN+rVV10 single point with band energies, 2 runs (cell with vacuum): 41 s (30 atoms, 15 k-points, bands at 26 k-points) and 2.8 min (80 atoms, 8 k-points, bands at 14 k-points) on 16 vCPUs (AMD EPYC).", "r²SCAN+rVV10 single point with band energies, 2 runs (10 atoms, bands at 1 k-point): 8 s (48 k-points) and 8 s (36 k-points) on 4 vCPUs (AMD EPYC).", "HSE06 single point with band energies (10 atoms, 48 k-points, bands at 2 k-points): 23 s on 16 vCPUs (AMD EPYC).", "HSE06 single point, 2 runs (cell with vacuum): 29 s (20 atoms, 6 k-points) and 2.0 min (50 atoms, 3 k-points) on 16 vCPUs (AMD EPYC).", "Together these used 8.0 vCPU-hours.", "These runs were for 5 cuts of its faces together."]}}